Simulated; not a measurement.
{"formula": "YFe4B2", "space_group": "Cmmm", "property": "relaxed structure and formation energy", "method": {"name": "r²SCAN", "program": "dft", "known_error": "On magnetic metals in our tests, it missed measured formation enthalpies by 0.08 eV per atom and volumes by 2% on average. Its competing phases and elements may have used any of our builds. Put on one zero, their energies agreed within 0.13 meV per atom in nine of ten, but about one magnetic run in fifty ended in another state."}, "notes": ["A learned potential took the relaxation's first steps, and DFT finished it. No distortion of lower symmetry was looked for, except any that an order of spins or orbitals brings, so the crystal may be unstable against one.", "The hull is built from a list of measured and predicted phases of these elements, in the same method. Most of those were relaxed by a learned potential and then loosely by DFT, which in a few left the potential's cell as it was.", "In our tests the cohesive energies of 22 transition metals missed by 0.4 eV per atom on average, and a compound carries its elements' errors in proportion.", "The states at the Fermi level are averaged over about 0.1 eV.", "A label such as Fe1 counts that element's sites, in the structure's order.", "The formation energy is relative to hcp Y (ferromagnetic in r²SCAN, unlike the real metal; the moments lower that metal by about 40 meV per Y atom), ferromagnetic bcc Fe and α-rhombohedral B.", "Our list of phases has no other structure of this formula, so none was compared.", "r²SCAN puts the magnetic metals Cr, Fe and Co too low in energy beside many of their compounds, so one that has been made can seem unstable, most of all where that element is among its competing phases. In our tests, the formation energies of CoSb, Co₂P, Zr₂Co, HfCo₂, FeGe, FeSi and Cr₃Si lay about 0.1 to 0.2 eV per atom above measured ones, but those of Pt's alloys with Cr or Fe (CrPt₃, FePt, FePt₃ and Fe₃Pt) lay about as far below.", "r²SCAN can give a metal moments that are too large, or that the real one lacks, and can choose the wrong order."], "values": {"formation_energy_eV_per_atom": -0.166, "energy_above_hull_meV_per_atom": 111, "cohesive_energy_eV_per_atom": 5.19, "band_gap_eV": 0.0, "states_at_fermi_level_per_eV_per_atom": 0.34, "unenhanced_sommerfeld_coefficient_mJ_per_K2_per_mol_of_atoms": 0.8, "density_g_per_cm3": 6.73, "volume_Å3_per_atom": 11.77, "magnetic_order": "ferromagnetic", "kind_of_order_is_decided_in_this_method": true, "net_moment_μB_per_formula_unit": 8.4, "dimensions_of_bonding": 3, "is_polar": false, "nearest_neighbours_Å": {"Fe–B": 2.14, "Y–B": 2.71}, "neighbours": {"Y": "8 B at 2.71 Å, 8 Fe at 2.99 Å and 4 Y at 3.46 Å [distorted YB₈ cube]", "Fe1": "2 B at 2.14 Å (107° apart), 8 Fe (4 at 2.44, 2 at 2.65 and 2 at 2.66 Å) and 2 Y at 2.99 Å", "Fe2": "2 B at 2.15 Å (107° apart), 8 Fe (4 at 2.44 and 4 at 2.65 Å) and 2 Y at 2.99 Å", "B": "4 Fe (2 at 2.14 and 2 at 2.15 Å), 1 B at 2.34 Å and 4 Y at 2.71 Å"}, "lowest_mixture_of_other_formulas": [{"formula": "Y2B5", "space_group": "P2_1/c", "share_of_atoms": 0.375, "formation_energy_eV_per_atom": -0.668, "structure_is_by_analogy": true}, {"formula": "Fe", "share_of_atoms": 0.321}, {"formula": "Y2Fe14B", "space_group": "P4_2/mnm", "share_of_atoms": 0.304, "formation_energy_eV_per_atom": -0.089, "structure_is_from": "the Materials Project"}], "energy_above_that_mixture_meV_per_atom": 111}, "structure": {"cell": {"a": 3.456, "b": 13.801, "c": 3.456}, "sites": [["Y", "2a", 0, 0, 0], ["Fe", "4i", 0, 0.3231, 0], ["Fe", "4j", 0, 0.1772, 0.5], ["B", "4j", 0, 0.4151, 0.5]], "relaxed_in": "r²SCAN", "before_relaxation": {"source": "a calculated one from the Alexandria database", "space_group": "Cmmm", "cell": {"a": 3.533, "b": 12.694, "c": 3.531}, "sites": [["Y", "2a", 0, 0, 0], ["Fe", "4i", 0, 0.3107, 0], ["Fe", "4j", 0, 0.1862, 0.5], ["B", "4j", 0, 0.3975, 0.5]]}}, "run_times": {"relaxation_and_ground_state": ["The learned potential PET-OMat, first guess at the structure, which DFT may not use (7 atoms): 8 s on 4 vCPUs (Intel Xeon).", "r²SCAN single point, 25 runs: from 5 s (7 atoms, 384 k-points, light settings) to 33 s (14 atoms, 200 k-points, spin-polarised, light settings) on 4 vCPUs, summing to 7.1 min.", "r²SCAN single point, 17 runs (spin-polarised): from 6 s (14 atoms, 192 k-points, light settings) to 38 s (14 atoms, 540 k-points) on 16 vCPUs, summing to 3.9 min.", "r²SCAN relaxation, 8 runs: from 7 s (7 atoms, 512 k-points, 3 steps) to 41 s (14 atoms, 594 k-points, spin-polarised, 7 steps) on 16 vCPUs (AMD EPYC), summing to 3.0 min.", "r²SCAN relaxation (7 atoms, 448 k-points, 9 steps): 17 s on 4 vCPUs (AMD EPYC).", "r²SCAN single point with band energies (7 atoms, 1,188 k-points, bands at 412 k-points, spin-polarised): 16 s on 16 vCPUs (AMD EPYC).", "Together these used 2.4 vCPU-hours."]}}